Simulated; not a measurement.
{"formula": "CaAcAgTe3", "space_group": "P2_1/m", "property": "point defect", "of": {"defect": "Te vacancy", "site": ["Te", "2e", 0.7505, 0.25, 0.9899]}, "method": {"name": "r²SCAN+rVV10 supercell at one k-point, searched from several starting structures in PBEsol, corrected for its size, and set against HSE06's band edges", "program": "VASP 6.6.1, with our DFT code for the band edges and the permittivity, and pydefect 0.10.1 for the correction", "known_error": "Seven anion vacancies' levels were 0.6 eV from measured ones on average; formation energies were 0.5 eV off for Schottky and Frenkel pairs, nearly all in halides, and a like calculation of neutral oxygen vacancies was 0.8 eV off."}, "notes": ["The remaining notes are on the crystal's structure and ground state.", "r²SCAN+rVV10 puts Cu's and Ag's filled d levels too high, so such a compound's gap is typically 0.6 to 1.1 eV too narrow, and can close.", "With spin–orbit coupling a gap in r²SCAN+rVV10 is usually too narrow, so it needn't be nearer the real one than the gap without."], "caution": "Some of these results are doubtful; see the notes after them.", "values": {"host_band_gap_eV": 1.48, "stable_charges": [2, 1, 0], "further_charges_may_be_stable": true, "transition_levels": [{"charges": "+2/+1", "above_valence_band_eV": 0.49, "below_conduction_band_eV": 0.99}, {"charges": "+1/0", "above_valence_band_eV": 0.62, "below_conduction_band_eV": 0.85}], "formation_energy_with_fermi_level_at_valence_band_top_eV": {"+2": 1.19, "+1": 1.68, "0": 2.3}, "formation_energy_with_fermi_level_in_mid_gap_eV": 2.3, "growth_for_these_energies": {"favours_the_defect": "most", "chemical_potentials_from_elements_at_0_K_eV": {"Te": -0.52}, "in_equilibrium_with": ["the phases into which the crystal would decompose, in its place", "solid AcTe₂ (structure by analogy)", "solid Ac₂Te₃ (structure by analogy)"]}, "opposite_growth": {"chemical_potentials_from_elements_at_0_K_eV": {"Te": -0.24}, "in_equilibrium_with": ["the phases into which the crystal would decompose, in its place", "elemental Ag", "solid Ag₂Te from the Materials Project"], "adds_to_formation_energy_eV": 0.27}, "unpaired_electrons": {"+2": 0, "+1": 1, "0": 0}, "capture_of_a_carrier": {"charge_before": 1, "captures": "electron", "zero_phonon_line_eV": 0.85, "relaxation_energy_eV": 0.43, "mean_phonon_energy_meV": 12, "huang_rhys_factor": 36.0, "classical_barrier_to_nonradiative_capture_eV": 0.1, "emission_peak_if_radiative_eV": 0.42, "emission_width_at_300_K_eV": 0.35}}, "structure": {"cell": {"a": 9.079, "b": 4.47, "c": 9.881, "beta": 103.24}, "sites": [["Ag", "2e", 0.0786, 0.25, 0.0779], ["Ca", "2e", 0.6677, 0.25, 0.6609], ["Ac", "2e", 0.1873, 0.25, 0.7414], ["Te", "2e", 0.093, 0.25, 0.3696], ["Te", "2e", 0.5739, 0.25, 0.3353], ["Te", "2e", 0.7505, 0.25, 0.9899]], "relaxed_in": "r²SCAN+rVV10", "starting_structure": "a calculated one from the Alexandria database"}, "ground_state": {"method": "r²SCAN+rVV10", "program": "our DFT code", "energy_above_hull_meV_per_atom": 21, "magnetic_order": "none"}, "notes_on_the_results": {"notes": ["Charges from +2 to 0 were calculated, in a supercell of 48 atoms whose images lie 11.8 Å apart. There, at one mean-value k-point, away from Γ, VASP relaxed eight defect structures with PBEsol, and then, with r²SCAN+rVV10, the best at each charge that the defect held. A relaxation stops, often at its first step in the second functional, once it is predicted to gain under 4 meV more in the first or 8 meV in the second, and that gain is counted. One that runs out of steps may have up to 50 meV left. The size correction (after Kumagai and Oba) uses a static permittivity of 12.0 to 15.8 by axis. Of three sites it is on the one that is lowest at a charge of +2, by 0.01 and 0.26 eV in PBEsol. Its other charges were started only there, and on another site its levels may differ.", "Aligned by the mean electrostatic potential, HSE06's valence-band top lies 0.26 eV below r²SCAN+rVV10's, and its conduction-band bottom 0.08 eV above r²SCAN+rVV10's, whose gap is 1.13 eV with the supercell's settings. These values leave out spin–orbit coupling, which narrows the ground state's gap by 0.21 eV. Unless it is said below, a deep level stays put while those edges move, so its depth changes by that edge's shift.", "At a charge of +2, its 3 nearest Ag (at first 2.89 Å away) move about 0.25 Å outwards, its nearest Ca (at first 3.16 Å away) moves about 0.2 Å outwards, and its 2 nearest Ac (at first 3.42 Å away) move about 0.25 Å outwards. At a charge of +1, with one unpaired electron and 56% of the atoms' spin on three Ag and two Te, its 3 nearest Ag (at first 2.89 Å away) move by up to 0.1 Å outwards and 0.3 Å inwards, its nearest Ca (at first 3.16 Å away) moves about 0.05 Å outwards, and its 2 nearest Ac (at first 3.42 Å away) move about 0.1 Å outwards. At a charge of 0, its 3 nearest Ag (at first 2.89 Å away) move by 0.1 to 0.4 Å inwards, its nearest Ca (at first 3.16 Å away) moves about 0.1 Å inwards, and its 2 nearest Ac (at first 3.42 Å away) move about 0.05 Å outwards.", "These energies put the crystal 21 meV per atom above its competing phases of other formulas, which is within the functional's error, so it is taken as level with them, which narrows the chemical potentials' range or fixes them.", "At a charge of +1 the defect can capture an electron from the conduction-band bottom, which frees 0.85 eV. The atoms then move, by 5.2 amu^½ Å in mass-weighted distance, and give 0.43 eV to phonons, so the emission peaks at 0.42 eV. Of that relaxation, 0.10 eV is the correction for the cell's size, mostly for the ions' polarisation beyond it. The motion and its forces are only those within the cell. By the forces that set off that motion, the phonons' mean energy is 12 meV, and so the Huang–Rhys factor is 36. That makes the band 0.17 eV wide at half its height in the cold, and 0.35 eV at 300 K. The two states' parabolas cross 0.10 eV up, which is the classical barrier to capture without light. Any error in HSE06's gap passes into these energies. Stiff modes rule the phonons' mean energy, so the Huang–Rhys factor is a lower bound. In our tests in GaN, this method's emission peaks were 0.15 to 0.9 eV too low.", "No run was made at a negative charge, since the search stops where PBEsol shows no level of the defect's own for more electrons, so such a state isn't ruled out.", "The charge +1 is stable by only 0.07 eV, which is within this method's error, so it may not be stable at all."]}, "run_times": {"this_property": ["Our DFT code, r²SCAN single point, 2 runs (12 atoms): 26 s (30 k-points) and 66 s (100 k-points) on 4 vCPUs (Intel Xeon).", "Our DFT code, r²SCAN single point with band energies (12 atoms, 30 k-points, bands at 68 k-points): 12 s on 16 vCPUs (AMD EPYC).", "Our DFT code, r²SCAN single point with band energies, 3 runs (12 atoms): from 30 s (30 k-points, bands at 20 k-points) to 34 s (48 k-points, bands at 4 k-points) on 4 vCPUs (Intel Xeon), summing to 98 s.", "Our DFT code, HSE06 single point with band energies (12 atoms, 30 k-points, bands at 3 k-points): 2.8 min on 32 vCPUs (Intel Xeon).", "Our DFT code, r²SCAN DFPT Γ-point phonons, permittivity and Born charges with their ground state (12 atoms, 72 k-points, 192-point k-mesh for the field's response in a reduced basis): 14 min on 16 vCPUs (AMD EPYC).", "pydefect, finite-size charge corrections, 9 runs: 2 to 3 s each on 4 vCPUs, summing to 21 s.", "Its runs, timed or not, include those on the perfect crystal, and any on an element, but not those behind its hull of competing phases."]}}